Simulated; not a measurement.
{"formula": "RbK2AgO", "space_group": "P4/mmm", "property": "band gap", "method": {"name": "HSE06, without phonons or spin–orbit coupling, but for the values that name the coupling", "program": "dft", "known_error": "In our tests on 80 compounds of Cu or Ag, HSE06 missed the measured gap by 0.35 eV on average, and was usually too narrow."}, "structure": {"cell": {"a": 5.249, "c": 5.545}, "sites": [["Rb", "1a", 0, 0, 0], ["K", "2e", 0, 0.5, 0.5], ["Ag", "1c", 0.5, 0.5, 0], ["O", "1b", 0, 0, 0.5]], "relaxed_in": "r²SCAN+rVV10", "starting_structure": "a calculated one from the Alexandria database"}, "values": {"band_gap_eV": 1.16, "gap_type": "indirect", "valence_top_at": "Γ", "conduction_bottom_at": "Z", "least_direct_gap_eV": 1.27, "least_direct_gap_at": "X", "band_gap_with_spin_orbit_eV": 1.15}, "ground_state": {"method": "r²SCAN+rVV10", "program": "dft", "energy_above_hull_meV_per_atom": 115, "band_gap_eV": 0.41, "magnetic_order": "none"}, "notes_on_the_results": {"notes": ["The gap with spin–orbit coupling is HSE06's, less the 0.01 eV that the coupling takes from the gap in r²SCAN on this structure."]}, "run_times": {"this_property": ["HSE06 single point with band energies (5 atoms, 5×5×5 k-mesh, bands at 4 k-points): 15 s on 16 vCPUs (Intel Xeon).", "r²SCAN single point, 2 runs (5 atoms): 4 s (54 k-points) and 10 s (250 k-points) on 4 vCPUs (Intel Xeon).", "r²SCAN single point with band energies, 3 runs (5 atoms, 150 k-points): from 8 s (bands at 24 k-points) to 15 s (bands at 97 k-points) on 4 vCPUs (Intel Xeon), summing to 31 s.", "r²SCAN+SOC single point with band energies (5 atoms, 5×5×5 k-mesh, with a search for the band edges over many further k-points): 5 s on 16 vCPUs (Intel Xeon).", "Together these used 8.3 vCPU-minutes.", "Of these, the runs added for a study of the band edges with spin–orbit coupling (methods run: r²SCAN, r²SCAN+SOC) used 4.3 vCPU-minutes.", "A calculation may also rest on runs that weren't added for it."]}}